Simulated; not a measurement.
{"property": "charge levels of a point defect", "host": "3C-SiC", "formula": "SiC", "space_group": "F-43m", "defect": "a vacancy of Si", "symbol": "v_Si", "method": "The defects' values and the gaps are calculated by DFT, and not measured. The main ones are the hybrid HSE06's, with r²SCAN's beside them where those were obtained. The program is the DFT code (and for some runs version 0.2.0), a plane-wave PAW code, at 420 eV, with one mean-value k-point in each supercell. In every functional the cell is held at r²SCAN's lattice, and the host's sites and the distances between them are r²SCAN's. At each charge r²SCAN relaxed many starts in the small cell (sites, bonds made or broken, spins and random moves), and the best of those in the main cell. HSE06 then relaxed the best few at the charges that might be stable, with further starts where a carrier might settle on one atom. In the main cell the lowest states' energies add r²SCAN's change from that k-point to a 2×2×2 mesh. Charged cells have Kumagai and Oba's correction (Phys. Rev. B 89, 195205), by our own code, with the static permittivity. Band edges are the perfect crystal's in the same functional, a hybrid's from a coarse mesh plus r²SCAN's change to a fine one, and they aren't shifted to the measured gap. As a check of the size, r²SCAN's lowest structures were relaxed again in the large cell. There is no spin–orbit coupling, dispersion term or vibrational energy. Each run's spin is collinear and fixed. Open shells with no net spin were tried only on dangling bonds in a covalent crystal, or where some moments had turned over by themselves. Holes on separate anions were mostly tried only with parallel spins, so their net spin is undecided.", "known_error": "Against 60 measured levels of pairs, most of them in Si and none a deep one in an oxide, this method's HSE06 missed by 0.09 eV on average and by at most 0.42, so close levels or spins may be in the wrong order, and 14 of the 60 came out metastable or at or beyond a band's edge. Against 18 measured binding energies HSE06 missed by 0.21 eV on average and by at most 0.74, nearly always binding too strongly. Other functionals' values weren't checked against measurements. Levels in wide-gap oxides and nitrides are probably less sure, since they move with the share of exact exchange. The large cell moved about 95% of r²SCAN's levels and bindings by 0.09 eV or less, though it tends to move a layered host's further. Searching 61 defects again, with three times the random moves, found a lower state in HSE06 for 5 of them, by 0.2 to 0.5 eV, and at 7 of 183 stable charges.", "definitions": "Each charge has the lowest sites, shape and spin that were found for it, so a level may join states on unlike sites. Levels are thermodynamic. Stable charges, structures and unlabelled values are HSE06's. A level at or just beyond an edge is of a localised state, and may lie inside the real gap, above all where HSE06's is too narrow. Another functional's values are for the same charges, from its own valence band, and may lie outside its own gap. They're left out where no such state was obtained in it, or its lowest isn't counted. A state isn't counted if a carrier has over 30% of its weight spread on the far half of the atoms, so shallow, hydrogen-like levels are missing, and such a donor or acceptor shows as charged across the gap. Nor is one in which the host breaks down at an extreme charge, by joining its anions with more holes than the parts bring or by further atoms leaving their sites, though most that have a milder charge's shape do count, as do most pairs with v_O at +2. Such states weren't searched in full. A state's energy is its cell's less the perfect cell's, with its electrons exchanged at the valence band's top and no reservoir for its atoms. Its nearest atoms are in Å from its middle. An atom's moment is the spin in its share of the cell, which can be a neighbour's dangling bond's. A small v is a vacancy.", "notes_with_values_in_HSE06_unless_they_name_another_method": ["Some of these results are doubtful; see the notes after them."], "band_gap_eV": {"HSE06": 2.23, "r2SCAN": 1.71}, "stable_charges_in_HSE06": [1, 0, -1], "charge_transition_levels": [{"transition": "(+1/0)", "above_valence_band_eV": {"HSE06": 0.07, "r2SCAN": -0.09, "r2SCAN_in_the_large_cell": -0.05}, "below_conduction_band_in_HSE06_eV": 2.16}, {"transition": "(0/-1)", "above_valence_band_eV": {"HSE06": 1.39, "r2SCAN": 0.99, "r2SCAN_in_the_large_cell": 0.99}, "below_conduction_band_in_HSE06_eV": 0.84}], "states": [{"method": "HSE06, with r²SCAN's change to the finer mesh in its energy", "charge": 2, "stable_for_fermi_levels_eV": null, "net_spin_μB": 0, "structure": "A 4-fold site of Si is empty.", "energy_eV": {"HSE06": 644.499}, "of_which_Kumagai_Oba_correction_eV": 0.342}, {"method": "HSE06, with r²SCAN's change to the finer mesh in its energy", "charge": 1, "stable_for_fermi_levels_eV": [0.0, 0.07], "net_spin_μB": 1, "structure": "A 4-fold site of Si is empty. Its largest moments, in μB, are 0.69 on C, 0.67 on C, -0.36 on C and -0.36 on C. With opposed moments it may be a broken-symmetry stand-in, in which case the true spin state and the gaps to other spins may differ.", "energy_eV": {"HSE06": 644.345}, "of_which_Kumagai_Oba_correction_eV": 0.033, "nearest_atoms": ["C -1.19 1.21 -1.21", "C -1.19 -1.21 1.21", "C 1.23 -1.23 -1.23", "C 1.23 1.23 1.23"]}, {"method": "HSE06, with r²SCAN's change to the finer mesh in its energy", "charge": 0, "stable_for_fermi_levels_eV": [0.07, 1.39], "net_spin_μB": 0, "structure": "A 4-fold site of Si is empty. Its largest moments, in μB, are -0.70 on C, -0.70 on C, 0.70 on C and 0.69 on C. With opposed moments it may be a broken-symmetry stand-in, in which case the true spin state and the gaps to other spins may differ.", "energy_eV": {"HSE06": 644.413}, "of_which_Kumagai_Oba_correction_eV": 0, "nearest_atoms": ["C -1.20 1.21 -1.21", "C 1.20 1.21 1.21", "C 1.20 -1.21 -1.21", "C -1.20 -1.21 1.21"], "next_state_found": {"method": "HSE06, with r²SCAN's change to the finer mesh in its energy", "higher_by_eV": {"HSE06": 0.06}, "net_spin_μB": 2, "structure": "A 4-fold site of Si is empty. Its largest moments, in μB, are 0.73 on C, 0.73 on C, 0.73 on C and -0.63 on C. With opposed moments it may be a broken-symmetry stand-in, in which case the true spin state and the gaps to other spins may differ."}}, {"method": "HSE06, with r²SCAN's change to the finer mesh in its energy", "charge": -1, "stable_for_fermi_levels_eV": [1.39, 2.23], "net_spin_μB": 3, "structure": "A 4-fold site of Si is empty. Its largest moments, in μB, are 0.61 on C, 0.59 on C, 0.59 on C and 0.59 on C.", "energy_eV": {"HSE06": 645.801}, "of_which_Kumagai_Oba_correction_eV": 0.251, "nearest_atoms": ["C 1.18 -1.18 -1.18", "C 1.18 1.18 1.18", "C -1.18 1.18 -1.18", "C -1.18 -1.18 1.18"], "next_state_found": {"method": "HSE06, with r²SCAN's change to the finer mesh in its energy", "higher_by_eV": {"HSE06": 0.2}, "net_spin_μB": 1, "structure": "A 4-fold site of Si is empty. Its largest moments, in μB, are -0.73 on C, 0.52 on C, 0.52 on C and 0.51 on C. With opposed moments it may be a broken-symmetry stand-in, in which case the true spin state and the gaps to other spins may differ."}}, {"method": "HSE06, with r²SCAN's change to the finer mesh in its energy", "charge": -2, "stable_for_fermi_levels_eV": null, "net_spin_μB": 2, "structure": "A 4-fold site of Si is empty. Its largest moments, in μB, are 0.64 on C, 0.64 on C and 0.28 on C.", "energy_eV": {"HSE06": 648.402}, "of_which_Kumagai_Oba_correction_eV": 0.799}], "search": {"charges_tried": [-2, -1, 0, 1, 2, 3, 4], "r2SCAN_relaxations_in_the_small_cell": 378, "r2SCAN_relaxations_in_the_main_cell": 42, "HSE06_relaxations": 11}, "host_crystal": {"lattice": "relaxed in r²SCAN", "primitive_cell_Å": ["2.1781 -2.1781 0.0000", "-2.1781 0.0000 -2.1781", "2.1781 2.1781 0.0000"], "atoms_Å": ["Si 0.0000 0.0000 0.0000", "C 1.0891 -1.0891 -1.0891"], "static_permittivity_in_r2SCAN_xx_yy_zz": [9.8, 9.8, 9.8], "supercells": {"small": {"atoms": 90, "nearest_image_Å": 10.2}, "main": {"atoms": 216, "nearest_image_Å": 13.1, "matrix": [[-3, 0, 3], [-3, 0, -3], [-3, -6, -3]], "k_point": [0.23, -0.23, -0.25]}, "large": {"atoms": 512, "nearest_image_Å": 17.4}}}, "notes_on_the_results": {"notes_with_values_in_HSE06_unless_they_name_another_method": ["v_Si(+1) is metastable: in r²SCAN the same atoms are 2.13 eV lower as another defect, which isn't counted and wasn't itself searched. There: One C lies 0.48 Å from a 4-fold site of Si, with 3 C at 1.58 Å. A 4-fold site of C is empty, 2.36 Å from the C. Its largest moments, in μB, are 0.57 on C.", "v_Si(0) has another spin within 0.1 eV, so its spin is undecided.", "In r²SCAN, at some Fermi levels, the atoms of v_Si are lower as another defect of charge +2, which isn't counted. There: One C lies 0.48 Å from a 4-fold site of Si, with 3 C at 1.53 Å. A 4-fold site of C is empty, 2.37 Å from the C."]}, "run_times": ["search of many r²SCAN relaxations, four at a time, in the small cell, 7 runs (89 atoms): 336 to 1,809 s each on 16 vCPUs (AMD EPYC).", "r²SCAN relaxation, in the main cell, 43 runs: 42 to 280 s each on 8 vCPUs (AMD EPYC).", "HSE06 band edges, in the primitive cell (2 atoms): 6 s on 32 vCPUs (AMD EPYC).", "r²SCAN band edges, in the primitive cell, 2 runs (2 atoms): 4 to 17 s each on 32 vCPUs (AMD EPYC).", "HSE06 relaxation, in the main cell, 12 runs: 5 to 184 s each on one H100.", "r²SCAN single point, in the main cell on 2×2×2 k-points, 16 runs: 61 to 232 s each on 16 vCPUs (AMD EPYC).", "r²SCAN single point, in the main cell, 8 runs: 38 to 92 s each on 8 vCPUs (AMD EPYC).", "r²SCAN relaxation, in the large cell, 6 runs: 6 to 14 s each on one H100."]}